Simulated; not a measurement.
{"fragment": "Ir(CH2CHCH2)3", "formula": "IrC9H15", "face": "Ir(111)", "about": "Part of a network of reactions for the thermal atomic layer deposition of Ir on itself. The slab was cut from the crystal at rev-vdW-DF2's lattice (a = 3.859 Å), and is 11.1 Å thick, with its lowest 67% of atoms held. In rev-vdW-DF2's tests of this slab with Cl, CO and an adatom, a finer k-mesh than the energies' moved an energy of adsorption by up to 0.02 eV (1.0%), a wider cell (where the site was the same) by 0.05 eV (2.3%), and more held layers by 0.06 eV (2.9%), where the percentages are of those energies' mean size.", "method": "Plane-wave PAW DFT. rev-vdW-DF2 made the structures and vibrations, from starts that learned potentials proposed, and r²SCAN+rVV10, optB88-vdW and RPBE are single points on those structures. optB88-vdW is close kin to rev-vdW-DF2, so their agreement shows little, and RPBE has no dispersion, so it binds large fragments too weakly. A star marks what is adsorbed. Each fragment is alone in its cell on a clean face, where a film that grows is crowded and rough. Energies are electronic, with no zero-point energy unless they say so. The slab is Ir150, with its lowest 100 atoms held, in a cell of 1.61 nm² by 30 Å, with a dipole correction. Its k-mesh is 2×2 shifted for structures and 3×3 shifted for energies, which are extrapolated from a Gaussian smearing of 0.2 eV. Each energy had a search for lower electronic states. rev-vdW-DF2's also tested for a magnet, and the other methods have spin only where it found one. Free molecules and solids were relaxed in rev-vdW-DF2 too, in cells and meshes of their own, and each method has one cutoff for them and the slab. Atoms count as bonded within 1.22 times the sum of their covalent radii plus 0.1 Å, and hollows of different stacking aren't told apart. Wavenumbers are with the slab held still, so by the reduced mass the stretch of a bond to one of its atoms is too low, by up to about half where that atom is much the lighter.", "search": "The learned potential PET-MAD relaxed 112 starts, which were made by bringing the free molecule down onto the face, so a form that lies behind a barrier isn't among them. It then tried 96 changes to the lowest. Another learned potential relaxed 144 more starts. DFT relaxed 5 of the proposed structures. Its state came from none of those searches' starts, but from a second search or a saddle's descent. Its metal stayed off the slab. ", "known_errors": ["Against 9 binding energies of H, O and small molecules on Ru, Rh and Ir, derived from measurements, the mean absolute error was 0.33 eV (29% of the mean size) in rev-vdW-DF2, 0.49 (43%) in r²SCAN+rVV10, 0.33 (29%) in optB88-vdW and 0.29 (25%) in RPBE. In rev-vdW-DF2, all of them were too strong. RPBE's error is mostly that of NH₃ and two alkanes, which it binds too weakly or not at all. In rev-vdW-DF2, 7 differences between them of over 0.2 eV (0.61 on average) were 25% off, and 100% had the right sign. So rev-vdW-DF2 missed our pass mark (0.2 eV and 25%, with differences under 50% off and 85% right in sign). Trends between faces are barely tested. No measured case had a halogen, a precursor or a large ligand, or was on Mo or a compound.", "In all 26 whole reactions that were checked against tabulated enthalpies (of metal halides, carbonyls and RuO₄), all four methods put the way from the gaseous precursor to the film too far uphill, by a mean 1.6 to 1.9 eV a molecule (47% to 57% of the mean size). Their spread doesn't show this error, and how it's shared among the steps is unknown.", "A random 75 early fragments were searched again, about three times as hard and from another seed. In rev-vdW-DF2 that found a state over 0.1 eV lower (3% of a mean formation energy) in 6 of them, by at most 0.8 eV. The larger ones among them had had about 50 to 65 starts on PET-MAD, where later ones have 112."], "adsorption_energy_eV": {"reaction": "Ir(CH2CHCH2)3(g) → Ir(CH2CHCH2)3*", "rev-vdW-DF2": -1.47, "r²SCAN+rVV10": -1.8, "optB88-vdW": -1.54, "RPBE": 0.05, "range": "1.85 eV, 152% of their mean size (0.33 eV without RPBE)", "signs": "differ, but only by RPBE's"}, "formation_energy_eV": {"reaction": "Ir(solid) + 9 CH4(g) → Ir(CH2CHCH2)3* + 10.5 H2(g)", "rev-vdW-DF2": 9.29, "r²SCAN+rVV10": 10.02, "optB88-vdW": 9.15, "RPBE": 11.81, "range": "2.66 eV, 26% of their mean size (0.87 eV without RPBE)", "signs": "agree"}, "desorption": {"about": "Whole, by detailed balance with an ideal gas, assuming that every collision sticks with no barrier, on 15 sites a nm². It may react sooner. The adsorbate's atoms vibrate harmonically on a rigid slab, with imaginary modes and those under 50 cm⁻¹ raised to that, which understates the entropy of what is loosely bound.", "°C": [200, 300, 400], "rev-vdW-DF2_zero_point_change_on_adsorbing_eV": -0.05, "free_energy_of_adsorption_at_10_Pa_eV": {"rev-vdW-DF2": [-0.11, 0.18, 0.46], "r²SCAN+rVV10": [-0.44, -0.15, 0.14], "optB88-vdW": [-0.17, 0.12, 0.4]}, "log10_rate_constant_per_s": {"rev-vdW-DF2": [2.5, 5.2, 7.1], "r²SCAN+rVV10": [-1.0, 2.3, 4.6], "optB88-vdW": [1.8, 4.6, 6.6], "range": [3.5, 2.9, 2.5]}, "unbound_at_this_structure_or_too_weakly_bound_for_a_rate_in": ["RPBE"]}, "in_rev-vdW-DF2": {"bonded": "C to 1 Ir (×2)", "bonds_to_the_slab_Å": {"C2–Ir(s)": [2.15], "C7–Ir(s)": [2.13]}, "own_bonds_Å": {"Ir1–C5": 2.11, "C2–C5": 1.5, "C5–H6": 1.16, "C5–C7": 1.49, "Ir1–C10": 2.19, "Ir1–C13": 2.14, "C10–C13": 1.42, "Ir1–C15": 2.16, "C13–C15": 1.43, "Ir1–C18": 2.17, "Ir1–C21": 2.13, "C18–C21": 1.43, "Ir1–C23": 2.17, "C21–C23": 1.43}, "bader_charge_e": 0.07, "bader_charges_e": {"Ir1": 0.56, "C2": -0.12, "C5": -0.06, "C7": -0.1, "C10": -0.14, "C13": -0.1, "C15": -0.11, "C18": -0.1, "C21": -0.09, "C23": -0.14}, "work_function_eV": {"clean": 5.75, "with_it": 4.65}, "d_band_centre_of_the_bonded_atoms_when_clean_eV": -2.13, "largest_move_of_a_slab_atom_Å": 0.09, "wavenumbers_cm-1": "20 31 36 75 94 111 125 143 157 167 206 224 348 363 378 389 401 407 419 464 507 542 586 614 699 708 756 762 772 780 875 878 897 901 912 928 945 947 958 974 994 1001 1005 1039 1066 1087 1150 1172 1179 1198 1200 1214 1369 1372 1383 1404 1443 1447 1455 1458 2222 2946 2960 2987 2992 3003 3014 3017 3020 3025 3070 3074 3109 3113 3119", "poses_and_their_eV_above_it_on_the_structures_mesh": [["C to 1 Ir (×2)", 0.0], ["C to 1 Ir (×2); H to 1 Ir", 0.12], ["C to 1 Ir", 0.22], ["C to 1 Ir", 0.25], ["C to 1 Ir (×2)", 0.26]], "structure_Å": "Ir1 0.00 0.00 4.49; C2 -1.61 -0.03 2.22; H3 -2.47 0.51 2.64; H4 -1.63 -1.08 2.54; C5 -0.32 0.67 2.52; H6 0.59 0.15 2.00; C7 -0.30 2.13 2.21; H8 -1.17 2.66 2.64; H9 0.63 2.62 2.51; C10 0.14 -2.16 4.81; H11 -0.73 -2.79 4.63; H12 0.57 -2.24 5.82; C13 0.95 -1.76 3.72; H14 0.68 -2.04 2.70; C15 1.95 -0.75 3.94; H16 2.54 -0.75 4.87; H17 2.47 -0.34 3.07; C18 0.35 1.98 5.30; H19 0.66 2.80 4.66; H20 0.98 1.82 6.18; C21 -1.04 1.65 5.35; H22 -1.76 2.16 4.71; C23 -1.41 0.47 6.07; H24 -0.88 0.22 7.00; H25 -2.43 0.10 6.01; Ir(s) -1.85 -0.05 0.08; Ir(s) -0.46 2.35 0.09"}, "run_times": ["a search for a fragment's poses with the learned potential PET-MAD (175 atoms): 2,022 s on 16 vCPUs (AMD EPYC).", "relaxations with a learned potential, and not DFT (175 atoms): 28 s on one shared H100.", "rev-vdW-DF2 relaxation of a slab, 6 runs (150 to 175 atoms): 177 to 3,897 s each on 16 vCPUs (AMD EPYC, AMD EPYC 9755).", "a run of the DFT code that needed more memory, 2 runs (150 to 175 atoms): 260 to 613 s each on 16 vCPUs (AMD EPYC, AMD EPYC 9755).", "rev-vdW-DF2 single point on a slab, with a search for lower electronic states, 2 runs (150 to 175 atoms): 962 to 1,547 s each on 32 vCPUs (AMD EPYC, AMD EPYC 9755).", "r²SCAN+rVV10 single point on a slab, with a search for lower electronic states, 2 runs (150 to 175 atoms): 475 to 1,527 s each on 16 vCPUs (AMD EPYC, AMD EPYC 9755).", "optB88-vdW single point on a slab, with a search for lower electronic states, 2 runs (150 to 175 atoms): 189 to 585 s each on 16 vCPUs (AMD EPYC, AMD EPYC 9755).", "RPBE single point on a slab, with a search for lower electronic states, 2 runs (150 to 175 atoms): 123 to 448 s each on 16 vCPUs (AMD EPYC, AMD EPYC 9755).", "rev-vdW-DF2 single point on a slab, with a search for lower electronic states (150 atoms): 111 s on 16 vCPUs (AMD EPYC).", "rev-vdW-DF2 force constants of an adsorbate by finite differences in the DFT code, 5 runs (175 atoms): 3,946 to 4,451 s each on 16 vCPUs (AMD EPYC 9755)."]}